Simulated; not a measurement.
{"formula": "K2C2O4·H2O", "space_group": "C2/c", "property": "Seebeck coefficient against doping and temperature", "of": {"carriers": "holes"}, "method": {"name": "Boltzmann equation at a constant relaxation time, on r²SCAN's bands with spin–orbit coupling", "program": "The DFT code and BoltzTraP2 26.3.1", "known_error": "In our only tests with gaps over 1 eV in r²SCAN, on three oxides and TiCoSb, whose gaps reach 2.2 eV, it fell short of all 14 measured coefficients, typically by a third. Our checks add no k-points between the lines that a note describes, so a value can occasionally be off by several times what they show, above all where many bands cross near an edge, as in a supercell."}, "notes": ["Each mass is that of one parabolic band with as many holes and the same conductivity or Seebeck coefficient.", "The values without an axis are for grains of all orientations side by side. In so low a symmetry the axes are the conductivity's principal ones, which are found anew at each doping and temperature.", "While one sign of carrier conducts, the coefficient depends on how the relaxation time changes with energy, and not on its length. The second set of values has scattering in proportion to the density of states, which in doped crystals missed measurements by more, nearly always falling short, and sometimes had the wrong sign.", "Doping only moves the Fermi level in the static crystal's bands, which is crude at 10²¹ per cm³. Phonon drag and polarons are left out, and whether the crystal can be so doped or so heated isn't calculated.", "The remaining notes are on the crystal's structure and ground state.", "The gap in r²SCAN is typically 20 to 30% too narrow, by our tests."], "caution": "Some of these results are doubtful; see the notes after them.", "values": {"net_doping_per_cm3": [1e+18, 1e+19, 1e+20, 1e+21], "seebeck_coefficient_microvolt_per_K": {"300 K": [769, 570, 373, 179], "600 K": [834, 636, 438, 240], "900 K": [871, 673, 474, 277]}, "seebeck_coefficient_with_scattering_by_density_of_states_microvolt_per_K": {"300 K": [712, 514, 317, 131], "600 K": [812, 614, 416, 223], "900 K": [866, 667, 469, 274]}, "seebeck_coefficient_by_axis_microvolt_per_K": {"best conducting": {"300 K": [772, 574, 376, 182], "600 K": [846, 648, 449, 253], "900 K": [888, 690, 492, 295]}, "second": {"300 K": [787, 589, 390, 190], "600 K": [820, 622, 423, 222], "900 K": [842, 644, 445, 245]}, "third": {"300 K": [737, 538, 341, 150], "600 K": [820, 622, 423, 227], "900 K": [852, 653, 455, 256]}}, "conductivity_over_relaxation_time_1e18_per_ohm_m_s": {"300 K": [0.0019, 0.018, 0.18, 1.6], "600 K": [0.001, 0.01, 0.1, 0.95], "900 K": [0.00077, 0.0076, 0.076, 0.73]}, "conductivity_over_relaxation_time_by_axis_1e18_per_ohm_m_s": {"best conducting": {"300 K": [0.003, 0.03, 0.29, 2.6], "600 K": [0.0017, 0.017, 0.17, 1.6], "900 K": [0.0014, 0.014, 0.14, 1.3]}, "second": {"300 K": [0.0015, 0.015, 0.15, 1.4], "600 K": [0.00083, 0.0083, 0.083, 0.77], "900 K": [0.00056, 0.0056, 0.055, 0.52]}, "third": {"300 K": [0.0011, 0.011, 0.11, 0.85], "600 K": [0.00052, 0.0052, 0.051, 0.46], "900 K": [0.00036, 0.0036, 0.036, 0.34]}}, "fermi_level_below_the_valence_band_top_eV": {"300 K": [-0.18, -0.12, -0.06, 0.01], "600 K": [-0.42, -0.3, -0.18, -0.05], "900 K": [-0.66, -0.49, -0.31, -0.12]}, "conductivity_mass_in_electron_masses": {"300 K": [15, 15, 15, 18], "600 K": [28, 28, 28, 30], "900 K": [37, 37, 37, 39]}, "seebeck_mass_in_electron_masses": {"300 K": [8.4, 8.4, 8.4, 8.0], "600 K": [7.0, 7.0, 7.0, 6.8], "900 K": [6.2, 6.2, 6.2, 6.1]}, "highest_power_factor_over_relaxation_time_1e10_W_per_m_K2_s": {"300 K": 5.1, "600 K": 5.5, "900 K": 5.6}, "doping_at_that_power_factor_per_cm3": {"300 K": 9e+20, "600 K": 1e+21, "900 K": 1e+21}, "seebeck_coefficient_at_that_power_factor_microvolt_per_K": {"300 K": 188, "600 K": 240, "900 K": 277}, "gap_of_these_bands_eV": 3.97}, "structure": {"cell": {"a": 8.907, "b": 6.318, "c": 10.511, "beta": 109.75}, "sites": [["K", "8f", 0.1365, 0.1603, 0.1346], ["H", "8f", 0.0354, 0.4168, 0.691], ["C", "8f", 0.2302, 0.3244, 0.5523], ["O", "4e", 0, 0.4891, 0.25], ["O", "8f", 0.1167, 0.2665, 0.5904], ["O", "8f", 0.1857, 0.0139, 0.4084]], "relaxed_in": "r²SCAN", "starting_structure": "a calculated one from the Materials Project"}, "ground_state": {"method": "r²SCAN", "program": "dft", "energy_above_hull_meV_per_atom": 46, "magnetic_order": "none"}, "notes_on_the_results": {"notes": ["The holes are so heavy that they may hop rather than move in bands, which the calculation assumes.", "The bands have a gap of 3.97 eV, against a gap of 3.97 eV without spin–orbit coupling.", "Within 0.3 eV of their top, the valence bands have maxima at Γ (one valley), at the zone-boundary point k = (0, 0, 0.5) (one valley, 0.06 eV lower), at the zone-boundary point k = (0.5, 0.5, −0.5) (one valley, 0.18 eV lower), at a point near k = (0.24, 0.07, −0.31) (2 valleys, 0.29 eV lower) and further off at other points. Here k is in the reciprocal axes of the conventional cell. Valleys with a barrier of under 15 meV between them count as one. Where two bands cross, the interpolation can make the crossing look like a valley.", "The sums count the calculated bands' states within 1.2 eV of the band edges, with BoltzTraP2's limit on the Fermi function's argument (fd._FD_XMAX) set to 60. For the second set, our script finds the mean squared velocity at each energy in bins of 0.005 meV, on up to eight randomly shifted k-meshes.", "BoltzTraP2 interpolated the bands from 275 k-points that symmetry leaves distinct, and misses further points near the edges by about 1 meV. The crystal's lattice planes lie up to 9.9 Å apart, so each k-point near a band edge was put on a line of 12 across the zone, at right angles to those planes. As a check, the sums were repeated with lines of half as many, and with a Fourier series that is smoother from one line to the next, each time with other random shifts. That changes the given tables of Seebeck coefficients and conductivities by 3% or less, with a coefficient's size taken as at least 86 μV/K and at most 500.", "The highest power factor is sought among the dopings of 10¹⁷ to 10²¹ per cm³ that give the coefficient the carriers' own sign, and leave the Fermi level within 0.5 eV of the gap. At 600 and 900 K it is still rising at one of those limits."]}, "run_times": {"this_property": ["r²SCAN+SOC single point with band energies, 2 runs (22 atoms, 36 k-points): 21 s (bands at 44 k-points) and 21 s (bands at 56 k-points) on 16 vCPUs (AMD EPYC).", "r²SCAN+SOC single point with band energies (22 atoms, 36 k-points, bands at 213 k-points): 59 s on 16 vCPUs (Intel Xeon).", "BoltzTraP2, band interpolation and Boltzmann transport, 3 runs (22 atoms, 8 bands): from 14 s to 14 s (both of those: 275 irreducible k-points) on 4 vCPUs (AMD EPYC), summing to 42 s.", "BoltzTraP2, band interpolation and search for valleys (22 atoms, 8 bands, 68 irreducible k-points): 2 s on 4 vCPUs (Intel Xeon).", "Together these used 30 vCPU-minutes."]}}